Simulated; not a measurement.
{"formula": "RbSnAs", "space_group": "P6_3mc", "property": "refractive index and optical absorption", "method": {"name": "r²SCAN+rVV10 by independent particles, moved to HSE06's gap, without excitons, local fields, phonons or spin–orbit coupling", "program": "dft", "known_error": "In our tests on 54 crystals with direct gaps over 1.2 eV, it missed the refractive index measured below the gap by 3% on average, while Abbe numbers were about a quarter too high, and absorption near the edge was often only half the measured."}, "caution": "The crystal's structure or ground state is in some doubt; see the notes after the results.", "values": {"refractive_index_at_long_wavelengths": 3.05, "electronic_permittivity": 9.29, "refractive_index_at_589_nm": 3.67, "refractive_index_at_589_nm_by_polarisation": {"across c": 4.03, "along c": 2.85}, "birefringence_at_long_wavelengths": 0.326, "birefringence_at_589_nm": 1.177, "abbe_number": null, "onset_of_direct_absorption_at_1_per_μm_eV": 0.95, "onset_above_band_gap_eV": 0.19, "onset_of_direct_absorption_at_10_per_μm_eV": 2.13, "direct_absorption_at_589_nm_per_μm": 9.8, "efficiency_of_an_ideal_solar_cell_0.5_μm_thick_by_direct_absorption_percent": 20.4}, "structure": {"cell": {"a": 4.156, "c": 13.24}, "sites": [["Rb", "2b", "1/3", "2/3", 0], ["Sn", "2a", 0, 0, 0.2203], ["As", "2b", "1/3", "2/3", 0.3186]], "relaxed_in": "r²SCAN+rVV10", "starting_structure": "a calculated one, made by putting other elements into a structure from the Materials Project or the Crystallography Open Database and relaxing it with the learned potential PET-OMat"}, "ground_state": {"method": "r²SCAN+rVV10", "program": "dft", "energy_above_hull_meV_per_atom": 0, "magnetic_order": "none"}, "notes_on_the_results": {"notes": ["Every transition is moved up by 0.16 eV, which makes the least direct gap 0.77 eV, as in HSE06. That is also its band gap, to within 0.02 eV.", "The transition across r²SCAN+rVV10's least direct gap, at Γ, is allowed: its Kane energy 2|p|²/m is 1.73 eV, as a mean over polarisations (0.00 across c and 5.2 along c).", "Some polarisation reaches 1 per μm at 0.79 eV, and at 1.61 eV all of them do, a spread of 0.82 eV. By axis, it is first reached at 1.61 eV across c and 0.79 eV along c.", "Up to 8 eV, the mean ε₂, smoothed by 0.1 eV, has peaks of 17 at 3.5 eV, 12 at 4.8 eV and 3.2 at 7.0 eV.", "Light of 589 nm lies above the direct gap, so the index there is the real part of a complex one, which we haven't tested and which can change fast with the wavelength. The mean index doesn't rise from 656 nm to 486, where it is 3.66 and 3.58, so it has no Abbe number.", "Sunlight (AM1.5G) offers 56.8 mA/cm² above the band gap of 0.76 eV, of which a film 500 nm thick on a mirror, with no reflection at its front, absorbs 46.4. With only the radiative loss of a perfect absorber with that gap, a film's efficiency would be 20.4%.", "Spin–orbit coupling, which is left out, narrows the band gap by 0.05 eV, but hardly changes the least direct one.", "The onsets share the error of HSE06's gap. In our tests on 27 semiconductors to which it gave under 1 eV, HSE06 missed the measured gap by 0.2 eV on average.", "The remaining notes are on the crystal's structure and ground state.", "At its size, the gap in r²SCAN+rVV10 is typically 20 to 40% too narrow, by our tests, and can be under half the real one."]}, "run_times": {"this_property": ["HSE06 single point with band energies (6 atoms, 98 k-points, bands at 2 k-points): 33 s on 16 vCPUs (Intel Xeon).", "r²SCAN+rVV10 single point with independent-particle optics (6 atoms, 243 k-points, 73 bands, k·p interpolation between the k-points): 65 s on 4 vCPUs (Intel Xeon).", "r²SCAN+rVV10 single point with independent-particle optics (6 atoms, 243 k-points, 1 k-point for the optics, 11 empty bands): 32 s on 4 vCPUs (Intel Xeon).", "Together these used 15 vCPU-minutes."]}}